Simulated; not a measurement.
{"formula": "LaNiTeO6", "space_group": "C2", "property": "phonon spectrum", "method": {"name": "harmonic phonons by finite displacements in r²SCAN+U", "program": "The DFT code for the forces and phonopy 4.13 for the dynamical matrices, with our own scripts for the force constants, their interpolation and the sums", "known_error": "In our tests of r²SCAN on magnetic insulators, mostly with a U, the highest optical frequency at Γ, without any longitudinal shift, was typically 1% from the measured one and at worst 35% (17 crystals), and the entropy, which lacks the spins' part, up to 22% too low (4). Those tests had phonopy's usual interpolation, and not this one, which hasn't been tested against measurement. It's least sure for the softest sound waves, which it can make too stiff or too soft, and so for the displacements, above all in layers, chains or molecules."}, "notes": ["The force constants are from frozen waves at 6 distinct wavevectors, on a superlattice that is at least 10 Å across.", "The LO–TO splitting is from Born charges and ε∞ found by perturbation theory with PBEsol+U, on the crystal as relaxed in PBEsol+U, with a U of 6.2 eV on Ni, so the longitudinal modes and the highest frequency are less sure than the rest.", "The optical frequencies at Γ are without the shift of the longitudinal modes.", "The sums over the modes are given whether or not the crystal survives to each temperature, and leave out anharmonicity, thermal expansion and the spins' part.", "An instability between the calculated wavevectors could be missed, as could a weak one to a uniform strain.", "The Debye temperature is that of a Debye spectrum with the same mean frequency, and can lie far from the usual one, which rests on the sound waves.", "Wavevectors q are in the reciprocal axes of the conventional cell. After ≡ comes the shortest equivalent one.", "The values leave out spin–orbit coupling.", "The remaining notes are on the crystal's structure and ground state.", "In our tests on oxides, the gap in r²SCAN with a U missed measured ones by 0.5 eV on average, and was about as often too wide as too narrow.", "r²SCAN+U can choose the wrong magnetic order, or give one to a crystal that really has none."], "caution": "The crystal's structure or ground state is in some doubt; see the notes after the results.", "structure": {"cell": {"a": 5.211, "b": 8.67, "c": 5.25, "beta": 91.53}, "sites": [["La", "2a", 0, 0, 0], ["Ni", "2b", 0, 0.6725, 0.5], ["Te", "2b", 0, 0.336, 0.5], ["O", "4c", 0.1257, 0.509, 0.7034], ["O", "4c", 0.1738, 0.1968, 0.7231], ["O", "4c", 0.1887, 0.8226, 0.6947]], "relaxed_in": "r²SCAN+U (U = 2.4 eV on Ni)", "starting_structure": "a calculated one from the Alexandria database"}, "values": {"has_imaginary_modes": false, "highest_frequency_cm-1": 730, "optical_frequencies_at_gamma_cm-1": [117, 118, 136, 196, 214, 236, 264, 270, 302, 323, 334, 350, 396, 424, 439, 524, 558, 568, 571, 577, 615, 677, 681, 722], "highest_longitudinal_frequency_at_gamma_cm-1": 730, "frequencies_at_zone_boundary_cm-1": {"q = (1, 0, 1/2) ≡ (0, 1, 1/2)": [17, 96, 103, 121, 148, 161, 197, 210, 223, 262, 268, 294, 302, 348, 350, 399, 426, 472, 547, 551, 579, 584, 606, 627, 664, 707, 710], "q = (1/2, 1/2, 1/2)": [45, 92, 100, 113, 137, 165, 194, 218, 243, 255, 272, 279, 305, 358, 375, 400, 443, 450, 542, 554, 577, 582, 608, 627, 670, 704, 718], "q = (1/2, 1/2, 0)": [58, 82, 111, 117, 133, 160, 188, 226, 236, 265, 275, 288, 302, 352, 367, 415, 429, 464, 546, 547, 583, 594, 595, 637, 671, 688, 725], "q = (1, 0, 0) ≡ (0, 1, 0)": [64, 67, 100, 118, 134, 154, 202, 227, 240, 246, 277, 292, 305, 346, 346, 395, 440, 441, 546, 563, 578, 587, 618, 619, 674, 693, 723], "q = (0, 0, 1/2)": [79, 82, 94, 97, 128, 184, 187, 216, 217, 271, 292, 306, 319, 329, 346, 419, 424, 438, 527, 559, 571, 585, 594, 656, 669, 719, 723]}, "dispersion_cm-1": {"(ζ, 0, 0)": {"ζ = 0": [0, 0, 0, 117, 135, 138, 197, 224, 236, 265, 301, 309, 325, 334, 350, 424, 438, 466, 524, 558, 568, 577, 599, 632, 677, 698, 722], "ζ = 1/2*": [68, 90, 106, 118, 132, 154, 189, 211, 232, 263, 280, 291, 335, 346, 362, 410, 442, 452, 527, 563, 585, 594, 597, 629, 672, 696, 719], "ζ = 1": [64, 67, 100, 118, 134, 154, 202, 227, 240, 246, 277, 292, 305, 346, 346, 395, 440, 441, 546, 563, 578, 587, 618, 619, 674, 693, 723]}, "(0, ζ, 0)": {"ζ = 0": [0, 0, 0, 118, 136, 146, 196, 214, 243, 264, 270, 307, 323, 334, 361, 396, 432, 439, 556, 558, 571, 576, 609, 615, 681, 686, 730], "ζ = 1/2*": [41, 69, 105, 107, 135, 148, 177, 218, 239, 254, 300, 301, 323, 335, 337, 397, 437, 442, 549, 559, 576, 583, 614, 617, 678, 689, 726], "ζ = 1": [64, 67, 100, 118, 134, 154, 202, 227, 240, 246, 277, 292, 305, 346, 346, 395, 440, 441, 546, 563, 578, 587, 618, 619, 674, 693, 723]}, "(0, 0, ζ)": {"ζ = 0": [0, 0, 0, 117, 119, 169, 198, 215, 236, 269, 296, 301, 326, 334, 350, 408, 424, 440, 524, 558, 568, 577, 584, 663, 677, 713, 722], "ζ = 1/4*": [47, 49, 85, 110, 114, 179, 192, 215, 227, 270, 291, 308, 324, 330, 348, 414, 424, 439, 525, 559, 571, 580, 589, 660, 673, 715, 722], "ζ = 1/2": [79, 82, 94, 97, 128, 184, 187, 216, 217, 271, 292, 306, 319, 329, 346, 419, 424, 438, 527, 559, 571, 585, 594, 656, 669, 719, 723]}}, "density_of_states": {"bin_width_cm-1": 40, "percent_of_modes": [0, 5, 9, 6, 6, 6, 7, 8, 8, 2, 6, 4, 0, 7, 10, 5, 5, 5, 2]}, "mean_frequency_cm-1": 371, "mean_frequency_by_element_cm-1": {"La": 118, "Ni": 302, "Te": 252, "O": 445}, "debye_temperature_of_the_mean_frequency_K": 712, "widest_gap_cm-1": 35, "branch_groups": [{"branches": 15, "range_cm-1": [0, 375], "kinetic_energy_percent": {"O": 48, "La": 20, "Te": 16, "Ni": 16}}, {"branches": 3, "range_cm-1": [395, 487], "kinetic_energy_percent": {"O": 89}}, {"branches": 9, "range_cm-1": [522, 730], "kinetic_energy_percent": {"O": 90}}], "zero_point_energy_meV_per_atom": 69.0, "vibrational_free_energy_meV_per_atom": {"50 K": 69, "100 K": 67, "200 K": 58, "298 K": 42, "600 K": -43, "1000 K": -211}, "vibrational_entropy_J_per_K_mol_atoms": {"50 K": 1.4, "100 K": 5.0, "200 K": 12.5, "298 K": 19.2, "600 K": 34.0, "1000 K": 46.1}, "isochoric_heat_capacity_J_per_K_mol_atoms": {"50 K": 3.0, "100 K": 7.5, "200 K": 14.6, "298 K": 18.7, "600 K": 23.0, "1000 K": 24.2}, "isochoric_specific_heat_at_298_K_J_per_g_K": 0.399, "mean_on_site_force_constant_N_per_m": {"La": 144, "Ni": 394, "Te": 710, "O": 219}, "rms_displacement_along_one_axis_at_298_K_Å": {"La": 0.079, "Ni": 0.066, "Te": 0.062, "O": 0.088}, "rms_displacement_along_one_axis_at_0_K_Å": {"La": 0.035, "Ni": 0.036, "Te": 0.029, "O": 0.057}, "rms_displacement_by_axis_at_298_K_Å": {"La": {"a": 0.083, "b": 0.088, "c": 0.065}, "Ni": {"a": 0.065, "b": 0.06, "c": 0.074}, "Te": {"a": 0.059, "b": 0.058, "c": 0.067}, "O": {"a": 0.086, "b": 0.087, "c": 0.091}}}, "ground_state": {"method": "r²SCAN+U", "program": "dft", "energy_above_hull_meV_per_atom": 0, "magnetic_order": "ferromagnetic", "kind_of_order_is_decided_in_this_method": false}, "notes_on_the_results": {"notes": ["For the interpolation, each force constant, apart from the dipoles' part, which is summed by Ewald's method, is shared among its pair's periodic images, with weights that fall as the seventh power of their distance, and the shares are then adjusted to meet Born and Huang's conditions of rotational invariance and zero stress. That leaves the modes at the superlattice's own wavevectors as they were calculated.", "The zone's boundary is listed only where a wave doubles the cell. The softest mode there has 49% of its kinetic energy on La, 23% on O and 21% on Te. O moves furthest.", "The forces are those of its calculated ferromagnetic order at 0 K.", "The dispersion's lines are in the reciprocal axes of the conventional cell, and run from Γ up to the wave that doubles the primitive cell. A point with * is interpolated, which is least sure for the lowest branches, and can make a real mode imaginary, or an imaginary one real. At ζ = 0 the longitudinal modes have their shift for that direction.", "The remaining notes are on the crystal's structure and ground state.", "The magnetic order is undecided, since the lowest states are too close to rank with confidence.", "The gap depends on the order: in r²SCAN+U and on the same k-points, another state, with opposed spins and no net moment, has a gap that is 0.11 eV wider."]}, "run_times": {"this_property": ["r²SCAN+U single point, 131 runs (spin-polarised): from 25 s (9 atoms, 480 k-points) to 79 s (18 atoms, 240 k-points) on 16 vCPUs (AMD EPYC), summing to 2.0 h.", "PBEsol+U single point, 5 runs (9 atoms, spin-polarised): from 8 s (45 k-points, light settings) to 33 s (384 k-points) on 4 vCPUs (AMD EPYC), summing to 79 s.", "PBEsol+U search for the lowest filling of the orbitals, 2 runs (9 atoms, 3×3×3 k-mesh, spin-polarised, light settings): 6 to 24 s each on 4 vCPUs (AMD EPYC).", "PBEsol+U relaxation, 2 runs (9 atoms, spin-polarised): 16 s (300 k-points, 2 steps) and 19 s (180 k-points, 8 steps) on 16 vCPUs (AMD EPYC).", "PBEsol+U single point with band energies (9 atoms, 300 k-points, bands at 301 k-points, spin-polarised): 27 s on 16 vCPUs (AMD EPYC).", "PBEsol+U single point with band energies, 2 runs (9 atoms, 300 k-points, spin-polarised): 23 s (bands at 15 k-points) and 36 s (bands at 39 k-points) on 4 vCPUs (AMD EPYC).", "PBEsol+U DFPT permittivity and Born charges with their ground state (9 atoms, 300 k-points, further k-points of its own for the field's response, spin-polarised): 56 s on 16 vCPUs (AMD EPYC).", "phonopy, phonon spectrum and thermal properties from given force constants (9 atoms): 3 s on 4 vCPUs (Intel Xeon).", "phonopy, phonon spectrum and thermal properties from given force constants (9 atoms): 23 s on 1 vCPU (Intel Xeon).", "phonopy, phonon density of states from given force constants (9 atoms): 9 s on 1 vCPU (Intel Xeon).", "phonopy, phonon dispersion from given force constants (9 atoms): 1 s on 1 vCPU (Intel Xeon).", "Together these used 32 vCPU-hours."]}}